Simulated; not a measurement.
{"material": "amorphous SiO₂/largely crystalline HfO₂ with an oxide layer of 50% Nb and 50% Tl", "family": "dipole layers between amorphous silica and largely crystalline hafnia", "design": {"dopant": "Nb", "codopant": "Tl", "share": 50}, "added_cations_1e14_per_cm2": {"Nb": 3.63, "Tl": 3.63}, "method": "Learned potentials made this structure. NEP89 quenched the two films, and PET-MAD relaxed them, and then, with every mass set to 25 u, melted the middle of the stack at 5000 K, held it at 3200 K for 4.5 ps, cooled it to 1400 K in 9 ps and then to 100 K, and relaxed it. r²SCAN at 500 eV (PAW, Γ point, dipole correction) then relaxed it for up to 12 steps, towards 0.12 eV/Å. Atoms tagged 0 stayed where the potentials put them, and those tagged 2 moved as one body. The undoped stacks' and crystalline oxides' values were calculated beforehand in the DFT code, with the same PAW files. A threshold shift is the vacuum step of a blank, which is the same stack with a layer of HfO₂, less this stack's.", "check_against_measurements": "This method missed its check: for six elements, differences between mean shifts were 0.32 V off, where 0.25 was allowed and predicting no change gives 0.44. That supports a large change's direction, and not its size. The other quantities are unchecked. No measured shift was compared for Nb. No measured shift was compared for Tl.", "limits": "There is no silicon channel, gate metal or fixed charge, and the layer was put at the interface by hand. The potentials have no explicit long-range electrostatics. PET-MAD's energies favour large dipoles more than r²SCAN's do, so it probably exaggerates differences between layers. The slab's free faces can set its gap. The melt's height is fixed by an assumed volume for each oxide, which the added thickness mostly repeats.", "note": "This is one small glass. Its step scatters from glass to glass by 0.6 to 1.2 V, depending on the layer, so only the mean of many is a prediction. A state's shares are as the DFT code divides it among the atoms, and another division would give other shares.", "zero_of_the_shifts": "The blank only adds HfO₂ to HfO₂, which should shift nothing, yet its vacuum step lies 0.26 ± 0.05 V from that of the stack with no layer, for an unknown cause. So the zero of these shifts is unsure by about that much, and those from the blank were mostly more negative than the measured ones.", "threshold_shift_of_all_cells_V": {"mean": -0.577, "standard_error": 0.077, "cells": 125, "mean_from_the_stack_with_no_layer": -0.313}, "r2SCAN": {"vacuum_step_hafnia_less_silica_eV": -0.88, "slab_gap_eV": 3.39, "highest_filled_state_shares": {"Si": 0.01, "O": 0.56, "Hf": 0.04, "Nb": 0.02, "Tl": 0.38}, "lowest_empty_state_shares": {"Si": 0.01, "O": 0.3, "Hf": 0.08, "Nb": 0.6, "Tl": 0.01}, "threshold_shift_V": -1.142, "largest_force_left_eV_per_angstrom": 0.054, "dopants": {"Nb": {"effective_coordination_number": 4.91, "oxygen_bond_angstrom": 1.945, "share_of_its_oxygens_on_Si": 0.2, "share_of_its_oxygens_on_Hf": 0.7}, "Tl": {"effective_coordination_number": 5.45, "oxygen_bond_angstrom": 2.834, "share_of_its_oxygens_on_Si": 0.72, "share_of_its_oxygens_on_Hf": 0.36}}, "Si_O_Si_bridges": 44, "oxygens_on_one_Si": 8, "O_O_bonds": 0}, "structure_from_the_learned_potentials": {"cell_angstrom": [10.5, 10.5, 30.0], "elements": "Si O Si O Si O Si Si O O O Si O Si O O O Si O O O O Si O Si O O O O Si O O O O O O Si Si Si Si Si O O O O O Si O O O O O O O O O Si O O O Si Si O O O Si O Si O O Si Si O O Hf Hf O O Hf O Hf O O O O Hf Hf O Hf O Hf O O Hf O O O O O Hf O Hf O O O O Hf O O O O Hf O O Hf O O Hf Hf O O Hf O Hf Hf O Hf O O O Hf O O O Hf O O O O O O Hf Hf O O Nb Nb Tl O O O Tl O Nb O Nb O O O O Tl Tl O O", "tags": "01010000111111011111110110011001001011101000011110000010000101001101001012122112212112211222111221112121111122121111221112221212122122122212122211111111111111111111", "positions_angstrom": [[3.743, 9.258, 7.54], [3.124, 2.47, 14.348], [0.996, 9.025, 6.699], [3.872, 1.329, 11.008], [5.669, 6.847, 7.706], [3.729, 0.395, 7.754], [1.188, 6.043, 6.379], [9.689, 3.949, 6.148], [1.856, 10.349, 10.365], [0.497, 2.354, 14.598], [8.42, 2.737, 10.493], [8.692, 1.389, 9.595], [1.207, 7.854, 10.611], [1.741, 4.387, 11.138], [6.398, 7.084, 9.131], [7.527, 3.416, 12.93], [5.022, 9.996, 15.018], [7.253, 3.542, 11.337], [0.448, 4.549, 10.123], [9.718, 9.012, 12.4], [7.385, 10.103, 12.836], [1.383, 3.55, 12.468], [3.985, 4.706, 6.501], [9.582, 1.086, 12.881], [1.737, 2.38, 13.529], [5.349, 4.508, 5.575], [6.988, 3.467, 7.408], [8.81, 0.136, 10.588], [1.775, 1.029, 12.651], [10.188, 5.199, 8.813], [9.614, 4.097, 7.775], [2.582, 10.184, 15.096], [8.946, 6.193, 9.098], [3.477, 3.138, 6.739], [2.209, 5.82, 11.71], [4.702, 2.614, 8.821], [7.109, 2.755, 14.394], [8.973, 7.566, 12.472], [4.322, 2.732, 10.378], [4.295, 1.884, 7.436], [8.856, 10.355, 12.178], [2.595, 9.152, 6.391], [4.532, 5.652, 7.751], [8.241, 4.316, 5.442], [0.747, 9.041, 8.309], [3.07, 3.759, 10.448], [1.278, 7.097, 12.042], [7.996, 7.52, 11.149], [10.25, 6.557, 12.375], [8.18, 1.117, 6.404], [0.695, 7.567, 6.032], [9.844, 1.242, 8.414], [0.072, 10.287, 6.21], [0.232, 5.026, 5.562], [3.619, 9.638, 12.333], [2.716, 5.594, 5.976], [6.854, 4.629, 6.257], [5.634, 1.477, 6.624], [7.288, 1.22, 8.815], [8.061, 7.47, 13.778], [9.772, 1.103, 6.762], [9.774, 1.252, 14.488], [5.046, 8.304, 7.203], [3.22, 8.6, 8.933], [7.284, 5.073, 10.8], [7.636, 6.434, 10.019], [6.85, 6.189, 6.767], [1.738, 8.952, 9.585], [0.929, 5.877, 7.99], [10.278, 2.436, 5.964], [2.773, 0.295, 11.64], [7.044, 1.832, 7.319], [7.647, 1.407, 20.375], [2.976, 3.154, 22.545], [9.397, 1.221, 18.995], [1.727, 6.646, 24.131], [5.83, 4.901, 24.555], [7.343, 8.865, 16.237], [1.44, 0.286, 20.828], [0.58, 4.897, 24.558], [1.728, 3.149, 24.131], [10.357, 1.729, 17.336], [8.225, 3.148, 22.545], [4.929, 1.283, 20.978], [0.637, 6.61, 19.615], [9.639, 8.396, 23.027], [6.977, 3.149, 24.132], [3.43, 7.41, 15.584], [3.916, 3.104, 20.292], [0.583, 8.397, 24.552], [4.39, 8.401, 23.027], [5.504, 10.15, 22.742], [2.918, 3.936, 18.749], [8.652, 6.667, 20.43], [8.33, 1.806, 14.962], [0.582, 1.399, 24.554], [8.224, 6.652, 22.545], [5.739, 3.338, 19.404], [1.698, 8.807, 20.383], [1.175, 0.229, 16.732], [3.023, 4.902, 24.503], [5.41, 6.809, 20.026], [0.253, 6.645, 22.742], [4.885, 4.698, 16.9], [4.246, 8.167, 20.961], [9.268, 4.77, 20.89], [6.42, 10.414, 20.663], [6.115, 10.018, 18.757], [0.255, 3.149, 22.741], [2.974, 10.148, 22.544], [8.798, 9.864, 18.637], [9.64, 4.897, 23.028], [0.722, 0.071, 18.952], [1.879, 5.202, 16.415], [6.704, 8.921, 14.324], [9.607, 8.366, 20.964], [8.274, 1.402, 24.503], [1.726, 10.147, 24.128], [0.044, 8.525, 18.971], [2.508, 1.726, 20.276], [8.208, 3.099, 18.553], [9.64, 1.399, 23.028], [5.832, 1.399, 24.557], [6.976, 6.65, 24.13], [7.599, 3.531, 20.437], [3.024, 8.399, 24.502], [2.354, 6.985, 20.537], [3.024, 1.401, 24.496], [3.48, 6.712, 18.899], [8.271, 4.9, 24.5], [4.39, 4.9, 23.028], [6.92, 5.478, 20.313], [8.275, 8.4, 24.503], [8.224, 10.15, 22.546], [6.328, 3.353, 17.39], [5.503, 3.149, 22.743], [2.974, 6.649, 22.545], [5.832, 8.402, 24.554], [4.172, 5.095, 20.929], [0.251, 10.148, 22.741], [2.912, 1.312, 16.882], [4.392, 1.399, 23.026], [6.978, 10.149, 24.132], [5.503, 6.651, 22.74], [10.253, 10.454, 15.278], [7.21, 8.625, 18.058], [3.235, 5.301, 17.545], [5.663, 9.51, 10.786], [1.905, 7.847, 13.31], [6.934, 8.19, 20.425], [6.01, 7.19, 18.151], [10.023, 4.084, 16.636], [0.941, 8.765, 17.222], [4.167, 1.2, 15.474], [10.174, 1.331, 20.903], [3.465, 8.646, 14.299], [8.777, 7.355, 18.505], [5.456, 1.758, 16.852], [5.69, 2.017, 14.292], [7.076, 3.883, 15.573], [4.798, 5.273, 14.162], [0.226, 7.208, 15.444], [5.703, 3.123, 11.112], [5.207, 7.885, 13.614]]}, "structure_after_r2SCAN": {"cell_angstrom": [10.5, 10.5, 30.0], "elements": "Si O Si O Si O Si Si O O O Si O Si O O O Si O O O O Si O Si O O O O Si O O O O O O Si Si Si Si Si O O O O O Si O O O O O O O O O Si O O O Si Si O O O Si O Si O O Si Si O O Hf Hf O O Hf O Hf O O O O Hf Hf O Hf O Hf O O Hf O O O O O Hf O Hf O O O O Hf O O O O Hf O O Hf O O Hf Hf O O Hf O Hf Hf O Hf O O O Hf O O O Hf O O O O O O Hf Hf O O Nb Nb Tl O O O Tl O Nb O Nb O O O O Tl Tl O O", "tags": "01010000111111011111110110011001001011101000011110000010000101001101001012122112212112211222111221112121111122121111221112221212122122122212122211111111111111111111", "positions_angstrom": [[3.743, 9.258, 7.54], [3.083, 2.667, 14.212], [0.996, 9.025, 6.699], [3.894, 1.381, 11.024], [5.669, 6.847, 7.706], [3.729, 0.395, 7.754], [1.188, 6.043, 6.379], [9.689, 3.949, 6.148], [1.886, 10.451, 10.273], [0.467, 2.458, 14.543], [8.432, 2.789, 10.439], [8.692, 1.415, 9.584], [1.205, 8.004, 10.704], [1.75, 4.484, 11.119], [6.398, 7.084, 9.131], [7.583, 3.538, 12.867], [4.978, 10.261, 14.936], [7.277, 3.602, 11.289], [0.459, 4.576, 10.109], [9.662, 9.116, 12.468], [7.303, 10.219, 12.772], [1.296, 3.698, 12.44], [3.985, 4.706, 6.501], [9.494, 1.208, 12.861], [1.675, 2.504, 13.448], [5.349, 4.508, 5.575], [6.988, 3.467, 7.408], [8.825, 0.173, 10.581], [1.694, 1.178, 12.534], [10.188, 5.199, 8.813], [9.614, 4.097, 7.775], [2.528, 10.458, 15.008], [8.946, 6.193, 9.098], [3.477, 3.138, 6.739], [2.196, 5.929, 11.673], [4.702, 2.614, 8.821], [7.08, 2.974, 14.334], [8.936, 7.657, 12.489], [4.339, 2.778, 10.379], [4.295, 1.884, 7.436], [8.805, 10.448, 12.178], [2.595, 9.152, 6.391], [4.532, 5.652, 7.751], [8.241, 4.316, 5.442], [0.747, 9.041, 8.309], [3.1, 3.825, 10.488], [1.274, 7.188, 12.11], [8.025, 7.584, 11.122], [10.236, 6.669, 12.428], [8.18, 1.117, 6.404], [0.695, 7.567, 6.032], [9.844, 1.242, 8.414], [0.072, 10.287, 6.21], [0.232, 5.026, 5.562], [3.496, 9.72, 12.346], [2.716, 5.594, 5.976], [6.854, 4.629, 6.257], [5.634, 1.477, 6.624], [7.288, 1.22, 8.815], [7.942, 7.585, 13.74], [9.772, 1.103, 6.762], [9.679, 1.423, 14.461], [5.046, 8.304, 7.203], [3.22, 8.6, 8.933], [7.272, 5.132, 10.78], [7.651, 6.482, 10.014], [6.85, 6.189, 6.767], [1.744, 9.004, 9.588], [0.929, 5.877, 7.99], [10.278, 2.436, 5.964], [2.728, 0.396, 11.599], [7.044, 1.832, 7.319], [7.488, 2.01, 20.206], [2.795, 3.808, 22.404], [9.251, 1.821, 18.85], [1.547, 7.299, 23.99], [5.65, 5.554, 24.414], [7.332, 9.286, 16.129], [1.308, 0.931, 20.7], [0.4, 5.55, 24.417], [1.547, 3.802, 23.99], [10.236, 2.212, 17.156], [8.045, 3.801, 22.404], [4.774, 1.93, 20.822], [0.485, 7.216, 19.535], [9.458, 9.05, 22.886], [6.797, 3.802, 23.991], [3.4, 7.775, 15.819], [3.745, 3.786, 20.055], [0.402, 9.05, 24.411], [4.209, 9.054, 22.886], [5.324, 10.803, 22.601], [2.989, 4.66, 18.476], [8.482, 7.278, 20.309], [8.252, 2.001, 14.936], [0.402, 2.052, 24.413], [8.044, 7.305, 22.404], [5.622, 3.96, 19.239], [1.556, 9.426, 20.292], [1.084, 0.695, 16.684], [2.843, 5.555, 24.362], [5.246, 7.416, 19.888], [0.073, 7.298, 22.601], [4.815, 5.238, 16.57], [4.114, 8.81, 20.819], [9.11, 5.393, 20.752], [6.217, 11.057, 20.503], [5.966, 10.612, 18.592], [0.075, 3.802, 22.6], [2.793, 10.801, 22.403], [8.656, 10.463, 18.507], [9.46, 5.55, 22.887], [0.579, 0.668, 18.838], [1.757, 5.744, 16.264], [6.624, 9.079, 14.289], [9.432, 8.998, 20.837], [8.094, 2.055, 24.362], [1.546, 10.8, 23.988], [-0.096, 9.123, 18.918], [2.341, 2.387, 20.108], [8.097, 3.704, 18.39], [9.46, 2.052, 22.886], [5.651, 2.052, 24.416], [6.795, 7.303, 23.989], [7.463, 4.142, 20.273], [2.844, 9.052, 24.361], [2.224, 7.588, 20.382], [2.843, 2.054, 24.356], [3.355, 7.332, 18.751], [8.091, 5.553, 24.359], [4.209, 5.553, 22.887], [6.759, 6.088, 20.191], [8.094, 9.053, 24.362], [8.043, 10.804, 22.405], [6.17, 3.892, 17.228], [5.323, 3.802, 22.602], [2.794, 7.302, 22.404], [5.652, 9.055, 24.413], [3.99, 5.747, 20.787], [0.071, 10.801, 22.6], [2.875, 1.639, 16.779], [4.211, 2.052, 22.885], [6.797, 10.802, 23.991], [5.323, 7.304, 22.599], [10.152, 10.648, 15.281], [7.08, 9.198, 17.972], [3.211, 6.078, 17.193], [5.572, 9.503, 10.81], [1.917, 7.874, 13.412], [6.789, 8.799, 20.242], [5.874, 7.756, 18.012], [9.928, 4.504, 16.323], [0.928, 9.259, 17.226], [4.151, 1.481, 15.391], [10.03, 1.973, 20.756], [3.38, 8.875, 14.36], [8.656, 7.947, 18.394], [5.355, 2.248, 16.729], [5.642, 2.283, 14.178], [7.054, 4.183, 15.419], [4.757, 5.337, 13.888], [-0.071, 7.801, 15.512], [5.736, 3.156, 11.078], [5.078, 8.025, 13.706]]}, "run_times": ["melt and quench of 2 cells with the learned potential PET-MAD, 64 runs (164 atoms): 2,164 to 11,485 s each on 4 vCPUs (AMD EPYC, Intel Xeon).", "r²SCAN relaxation, 126 runs (164 atoms): 118 to 1,470 s each on 16 vCPUs (AMD EPYC, Intel Xeon).", "HSE06 single point, 4 runs (164 atoms): 446 to 1,003 s each on 16 vCPUs (AMD EPYC, Intel Xeon)."]}